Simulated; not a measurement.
{"series": "exchange with a surface group, as the crystal changes (reaction: GeCl₄(g) + H* → GeCl₃* + HCl(g); face: (111); cover of the other sites: H)", "what_changes": "the crystal", "about": "These values are gathered from the members' own records, and the series may have further members that aren't given here. A pair of members is compared in the methods that have both. The methods disagree on it if two put it in opposite orders, each by more than any stated margin, and it's otherwise too close to tell if one is within that margin. Signs are counted likewise. A percentage is null where the mean size is within the margin. Agreement between methods doesn't show that they're right.", "quantities": [{"quantity": "the reaction energy, in eV", "methods_and_checks": [{"for": ["Ge, at a surface Ge atom"], "about": "Plane-wave PAW DFT on slabs in the DFT code, with no zero-point terms. A learned potential proposed the structures, r²SCAN+rVV10 converged them, and any other method is a single point on those. This sort of step hasn't been checked against measurements. Where 17 of our saddles' energies from the gas were set against experiments, mostly for small molecules on silicon and metals, r²SCAN+rVV10 was off by 0.38 eV on average (70% of their mean size), and too low in 16. On the same structures the error was 0.30 eV (55%) in rev-vdW-DF2, 0.28 eV (51%) in RPBE. RPBE has no dispersion term, so can put a state that dispersion binds, as it does a large adsorbed molecule, far too high. The methods' agreement is therefore also counted without it."}, {"for": ["Si, at a surface Si atom"], "about": "Plane-wave PAW DFT on slabs in the DFT code, with no zero-point terms. A learned potential proposed the structures, r²SCAN+rVV10 converged them, and any other method is a single point on those. This sort of step hasn't been checked against measurements. Where 17 of our saddles' energies from the gas were set against experiments, mostly for small molecules on silicon and metals, r²SCAN+rVV10 was off by 0.38 eV on average (70% of their mean size), and too low in 16. On the same structures the error was 0.30 eV (55%) in rev-vdW-DF2, 0.28 eV (51%) in RPBE. RPBE has no dispersion term, so can put a state that dispersion binds, as it does a large adsorbed molecule, far too high. The methods' agreement is therefore also counted without it. A value “on a cluster” is a hybrid's on the slab, corrected to the named method on a cluster that is cut from it, and so isn't independent of that hybrid's."}], "members": [{"member": "Ge, at a surface Ge atom", "r²SCAN+rVV10": -0.39, "HSE06-D3(BJ)": -0.67, "rev-vdW-DF2": -0.49, "RPBE": 0.07, "ωB97M-V": -0.45}, {"member": "Si, at a surface Si atom", "r²SCAN+rVV10": -0.13, "CCSD(T) on a cluster": -0.32, "HSE06-D3(BJ)": -0.42, "rev-vdW-DF2": -0.25, "RPBE": 0.33, "ωB97M-V on a cluster": -0.29}], "agreement": {"margin": 0.03, "all methods but RPBE and CCSD(T) on a cluster and ωB97M-V on a cluster": {"on_each_member's_sign": {"agree": 2, "disagree": 0}, "on_each_pair's_order": {"agree": 1, "disagree": 0}}, "all methods": {"on_each_member's_sign": {"agree": 0, "disagree": 2}, "on_each_pair's_order": {"agree": 1, "disagree": 0}}, "HSE06-D3(BJ) against r²SCAN+rVV10": {"on_each_member's_sign": {"agree": 2, "disagree": 0}, "on_each_pair's_order": {"agree": 1, "disagree": 0}, "mean_difference": -0.285, "mean_absolute_difference_as_percent_of_the_mean_size": 109.6, "mean_absolute_difference_in_changes_between_members_as_percent_of_their_mean_size": 3.8}, "rev-vdW-DF2 against r²SCAN+rVV10": {"on_each_member's_sign": {"agree": 2, "disagree": 0}, "on_each_pair's_order": {"agree": 1, "disagree": 0}, "mean_difference": -0.11, "mean_absolute_difference_as_percent_of_the_mean_size": 42.3, "mean_absolute_difference_in_changes_between_members_as_percent_of_their_mean_size": 7.7}, "RPBE against r²SCAN+rVV10": {"on_each_member's_sign": {"agree": 0, "disagree": 2}, "on_each_pair's_order": {"agree": 1, "disagree": 0}, "mean_difference": 0.46, "mean_absolute_difference_as_percent_of_the_mean_size": 176.9, "mean_absolute_difference_in_changes_between_members_as_percent_of_their_mean_size": 0.0}}}]}